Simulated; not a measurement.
{"formula": "AgGeH2F8", "space_group": "P-1", "property": "effective masses", "method": {"name": "r²SCAN+rVV10 without spin–orbit coupling or phonons, as the bare bands' conductivity masses, averaged over each edge's carriers at 300 K", "program": "The DFT code and BoltzTraP2 26.3.1"}, "notes": ["A carrier's mass is the harmonic mean over directions.", "The distance to the next band is the least at one k-point, among the states within 0.1 eV of the edge.", "The moments are held in their order, which a real crystal may have lost at 300 K. Another order, even of nearly the same energy, can halve or double a heavy mass.", "Values are capped at 50 mₑ. A heavier mass is only rough, and the interpolation's noise can make it far too light.", "The remaining notes are on the crystal's structure and ground state.", "Without a U, the gap in r²SCAN+rVV10 of a compound with moments on an open d shell can be several times too narrow.", "r²SCAN+rVV10 can choose the wrong magnetic order, or give one to a crystal that really has none."], "caution": "Some of these results are doubtful; see the notes after them.", "values": {"electron_mass_mₑ": 20, "electron_masses_by_direction_mₑ": {"at 13° from c": 9.6, "at 12° from a": 22, "at 2° from the normal to the ac plane": "over 50"}, "electron_density_of_states_mass_mₑ": 12, "effective_density_of_conduction_states_at_300_K_per_cm3": 1.1e+21, "distance_to_the_next_conduction_band_of_its_spin_eV": 4.1, "hole_mass_mₑ": 12, "hole_masses_by_direction_mₑ": {"at 4° from c": 5.2, "at 8° from a": 21, "at 7° from the normal to the ac plane": "over 50"}, "hole_density_of_states_mass_mₑ": 9.5, "effective_density_of_valence_states_at_300_K_per_cm3": 7.3e+20, "distance_to_the_next_valence_band_of_its_spin_eV": 0.18}, "structure": {"cell": {"a": 4.602, "b": 4.772, "c": 6.558, "alpha": 101.03, "beta": 91.57, "gamma": 102.44}, "sites": [["Ag", "1a", 0, 0, 0], ["Ge", "1b", 0, 0, 0.5], ["H", "2i", 0.2709, 0.5369, 0.8261], ["F", "2i", 0.2112, 0.1581, 0.2943], ["F", "2i", 0.2303, 0.7581, 0.501], ["F", "2i", 0.2429, 0.2591, 0.7141], ["F", "2i", 0.3019, 0.707, 0.9473]], "relaxed_in": "r²SCAN+rVV10", "starting_structure": "a calculated one from the Alexandria database"}, "ground_state": {"method": "r²SCAN+rVV10", "program": "dft", "energy_above_hull_meV_per_atom": 60, "magnetic_order": "antiferromagnetic", "kind_of_order_is_decided_in_this_method": false}, "notes_on_the_results": {"notes": ["Electrons: 9.63 mₑ at 13° from c, 21.9 at 12° from a and 300 at 2° from the normal to the ac plane, with a harmonic mean of 19.6. Their density-of-states mass, with all bands and valleys, is 12.1 mₑ. At the edge's own wavevector, the next band of its spin lies 5.43 eV higher. Among the states within 0.1 eV of the edge, that vertical distance falls to about 4.10 eV.", "Holes: 5.25 mₑ at 4° from c, 20.6 at 8° from a and 65 at 7° from the normal to the ac plane, with a harmonic mean of 11.8. Their density-of-states mass, with all bands and valleys, is 9.49 mₑ. At the edge's own wavevector, the next band of its spin lies 0.28 eV lower. Among the states within 0.1 eV of the edge, that vertical distance falls to about 0.18 eV.", "The gap of these bands, 1.31 eV, is well under HSE06's, 3.09, so their edges may be other states than the real ones, or have other shapes.", "The magnetic cell is twice as large as the crystal's primitive cell. That folds the bands, so the next band can be the same one, brought from another wavevector.", "The remaining notes are on the crystal's structure and ground state.", "The magnetic order is undecided, since the lowest states are too close to rank with confidence.", "The gap depends on the order: in r²SCAN+rVV10 and on the same k-points, another state, with a net moment of 1.0 μB per formula unit, has a gap that is 0.10 eV narrower."], "on_the_method": {"known_error": "We have no test on magnets or on bands as narrow as its electrons' and holes', whose masses depend strongly on the functional, and whose real carriers often hop as small polarons."}}, "run_times": {"this_property": ["r²SCAN+rVV10 single point with band energies, 4 runs (24 atoms, 144 k-points, spin-polarised): from 51 s (bands at 119 k-points) to 2.2 min (bands at 320 k-points) on 16 vCPUs (Intel Xeon), summing to 5.4 min.", "BoltzTraP2, band interpolation and Boltzmann transport (24 atoms, 14 bands, 188 irreducible k-points): 5 s on 4 vCPUs (Intel Xeon).", "Together these used 86 vCPU-minutes."]}}